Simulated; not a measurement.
{"formula": "FeZnAl2", "space_group": "P4/mmm", "property": "magnetic ordering temperature, exchange couplings and magnons", "method": {"name": "r²SCAN linear response, with a classical Monte Carlo", "program": "The DFT code and UppASD 6.0.2"}, "notes": ["The spins are turned slightly, with all the electrons free to relax, and the energy is mapped on E = −Σ J e·e over pairs of unit vectors, so a positive J favours parallel spins.", "The Curie–Weiss temperature is much rougher than an ordering temperature, and can have the wrong sign where couplings compete.", "A coupling's neighbours are the number of such pairs that an atom of its first site has, on average.", "The remaining notes are on the crystal's structure and ground state.", "r²SCAN puts the magnetic metals Cr, Fe and Co too low in energy beside many of their compounds, so one that has been made can seem unstable, most of all where that element is among its competing phases.", "r²SCAN can give a metal moments that are too large, or that the real one lacks, and can choose the wrong order."], "caution": "Some of these results are doubtful; see the notes after them.", "structure": {"cell": {"a": 2.999, "c": 5.867}, "sites": [["Fe", "1a", 0, 0, 0], ["Zn", "1b", 0, 0, 0.5], ["Al", "2h", 0.5, 0.5, 0.2256]], "relaxed_in": "r²SCAN", "starting_structure": "a calculated one from the Alexandria database"}, "values": {"neel_temperature_K": 478, "mean_field_temperature_K": 702, "curie_weiss_temperature_K": -984, "model_keeps_the_order": true, "magnon_bandwidth_meV": 453, "fastest_magnon_speed_km_per_s": 190, "mean_spins_with_what_they_induce_μB": {"Fe": 0.96}, "chief_couplings": [{"pair": "Fe–Fe", "distance_Å": 3.0, "neighbours": 4, "spins": "opposed", "J_meV": -40.3}, {"pair": "Fe–Fe", "distance_Å": 4.24, "neighbours": 4, "spins": "parallel", "J_meV": -10.7}, {"pair": "Fe–Fe", "distance_Å": 5.87, "neighbours": 2, "spins": "parallel", "J_meV": 11.8}, {"pair": "Fe–Fe", "distance_Å": 6.0, "neighbours": 4, "spins": "parallel", "J_meV": -2.5}, {"pair": "Fe–Fe", "distance_Å": 6.59, "neighbours": 8, "spins": "opposed", "J_meV": -4.7}, {"pair": "Fe–Fe", "distance_Å": 6.71, "neighbours": 8, "spins": "opposed", "J_meV": -3.5}]}, "ground_state": {"method": "r²SCAN", "program": "dft", "energy_above_hull_meV_per_atom": 72, "magnetic_order": "antiferromagnetic"}, "notes_on_the_results": {"notes": ["In this calculation it is a metal.", "All of one atom's couplings add up to: Fe +182 meV. In such a sum each counts as positive where it favours this order. The model fades them out between 12 and 24 Å, and each sum is of the faded ones, though the chief couplings are given whole. In the model, parallel spins lie 218 meV per spin above this order, with the structure held.", "In the model this order is stable against every small turn, so no spiral, canting or other order lies lower.", "Moments this small change their size as they turn, which the model leaves out, so the temperatures may be wrong by a factor of two or more. Couplings that oppose this order cancel 34% of those that favour it. The Monte Carlo's figure is sensitive to errors in that share.", "The magnons are from linear spin-wave theory without anisotropy. The long waves' speed in the slowest direction couldn't be settled. The higher magnons would be broadened by the electrons' spin flips. The model holds these small moments at a fixed size, so its magnons may be far off.", "The response is on a k-mesh of 864 points, with a smearing of 0.1 eV.", "A metal's distant couplings converge slowly. In our test on 142 metals of up to 16 atoms, by the force theorem, a k-mesh 1.5 times as fine, with the couplings faded out by 36 Å, changed the mean-field temperature by a median 1%. It changed those stiffnesses and magnon speeds that we would give as values by a median 3%, and one in ten by over 14%, and it reversed the order's stability against small turns in 9 of the metals."]}, "run_times": {"this_property": ["r²SCAN single point (8 atoms, 150 k-points, spin-polarised, light settings): 8 s on 4 vCPUs (Intel Xeon).", "r²SCAN single point with exchange couplings (8 atoms, 864 k-points, spin-polarised): 4.9 min on 4 vCPUs (Intel Xeon).", "UppASD, classical Heisenberg Monte Carlo temperature scan with the model's ground state and spin waves (2 spins and 1,068 couplings per cell, supercells of some thousands of spins): 5.8 min on 4 vCPUs (AMD EPYC).", "Together these used 43 vCPU-minutes."]}}